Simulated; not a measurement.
{"formula": "Fr2USe3", "space_group": "Cmcm", "property": "relaxed structure and formation energy", "method": {"name": "r²SCAN+rVV10", "program": "dft", "known_error": "On compounds of Pa to Cm in our tests, with or without rVV10, it missed over 50 measured formation enthalpies by 0.07 to 0.08 eV per atom and 147 volumes by 2.2% on average."}, "notes": ["DFT took every step of the relaxation. No distortion of lower symmetry was looked for, except any that an order of spins or orbitals brings, so the crystal may be unstable against one.", "The values with spin–orbit coupling rest on a further run, with no atom moved and the spins started along c. All the others leave it out. With Pa to Cm we haven't tested the coupling's effect on the formation energy against measurement, and it can differ much between functionals and between programs.", "The hull is built from a list of measured and predicted phases of these elements, in the same method. Most of those were relaxed by a learned potential and then loosely by DFT, which in a few left the potential's cell as it was.", "A label such as Se1 counts that element's sites, in the structure's order.", "Our list of phases has no other structure of this formula, so none was compared.", "Nearly all the compounds of Fr from which the hull is built are copies of like elements' compounds, so a missing competing phase is likelier than usual.", "A partly filled 5f shell has several states in r²SCAN, and a calculation can end in one that is up to 0.1 eV per atom above the lowest, with another gap and another ranking of the magnetic orders.", "The moments on uranium are the spins alone, without the orbital moment, which opposes the spin and is usually as large or larger. The real moments on uranium, and their order, may be quite different, or they may vanish.", "Francium and uranium have no stable isotopes, so this crystal is radioactive.", "With spin–orbit coupling a gap in r²SCAN+rVV10 is usually too narrow, so it needn't be nearer the real one than the gap without.", "r²SCAN+rVV10 can choose the wrong magnetic order, or give one to a crystal that really has none."], "structure": {"cell": {"a": 13.442, "b": 9.796, "c": 7.606}, "sites": [["Fr", "8g", 0.1542, 0.1616, 0.25], ["U", "4c", 0, 0.5825, 0.25], ["Se", "4c", 0, 0.8528, 0.25], ["Se", "8e", 0.3601, 0, 0]], "relaxed_in": "r²SCAN+rVV10", "before_relaxation": {"source": "a guess, made by putting other elements into another crystal's structure, with its cell estimated from like compounds, by learned potentials and a fit to DFT's volumes", "space_group": "Cmcm", "cell": {"a": 13.896, "b": 9.83, "c": 7.698}, "sites": [["Fr", "8g", 0.1519, 0.1564, 0.25], ["U", "4c", 0, 0.5808, 0.25], ["Se", "4c", 0, 0.8539, 0.25], ["Se", "8e", 0.3606, 0, 0]]}}, "values": {"formation_energy_eV_per_atom": -1.478, "energy_above_hull_meV_per_atom": 0, "band_gap_eV": 0.79, "gap_is_direct": true, "least_direct_gap_eV": 0.79, "density_g_per_cm3": 6.11, "volume_Å3_per_atom": 41.73, "magnetic_order": "antiferromagnetic", "kind_of_order_is_decided_in_this_method": true, "net_moment_μB_per_formula_unit": 0.0, "formation_energy_with_spin_orbit_eV_per_atom": -1.484, "band_gap_with_spin_orbit_eV": 0.67, "dimensions_of_bonding": 3, "is_polar": false, "nearest_neighbours_Å": {"U–Se": 2.65, "Fr–Se": 3.67}, "neighbours": {"Fr": "7 Se (5 at 3.67 to 3.83 and 2 at 4.33 Å) and 1 Fr at 4.15 Å [1 more Se at 5.01 Å]", "U": "5 Se (1 at 2.65 and 4 at 2.79 Å) [USe₅ square pyramid]", "Se1": "1 U at 2.65 Å and 6 Fr (2 at 3.67 and 4 at 4.33 Å)", "Se2": "2 U at 2.79 Å (95° apart) and 4 Fr (2 at 3.71 and 2 at 3.83 Å)"}, "lowest_mixture_of_other_formulas": [{"formula": "Fr2U2Se5", "space_group": "Cmce", "share_of_atoms": 0.75, "formation_energy_eV_per_atom": -1.543, "structure_is_by_analogy": true}, {"formula": "Fr2Se", "space_group": "Pnma", "share_of_atoms": 0.25, "formation_energy_eV_per_atom": -1.234, "structure_is_by_analogy": true}], "energy_above_that_mixture_meV_per_atom": -12}, "notes_on_the_results": {"notes": ["Through its 5 Se, U shares edges with 2 U. That count leaves out Fr.", "The formation energy is relative to bcc Fr (a calculated form, as the solid has never been made), α-U and trigonal Se.", "The relaxed crystal is itself among the listed phases, one built by analogy with a form of Cs₂USe₃.", "The band gap is direct, at a point near k = (0.03, 0.64, 0.5). The valence bands are as high at the zone-boundary point k = (0.5, 0.5, 0.5), to within 0.01 eV. The conduction bands are as low at the zone-boundary point k = (1, 0, 0.5), to within 0.01 eV. r²SCAN puts the filled 5f levels of uranium too high and the empty ones too low, so the real gap may be much wider than r²SCAN's. Here k is in the reciprocal axes of the conventional cell.", "Spin–orbit coupling changes the gap by at most a third, and on average narrows the direct gaps by under a third of the least one, so the bands are taken not to be inverted by it."]}, "run_times": {"relaxation_and_ground_state": ["r²SCAN+rVV10 single point, 4 runs (12 atoms): from 59 s (36 k-points, light settings) to 2.1 min (3×3×3 k-mesh, spin-polarised) on 4 vCPUs (Intel Xeon), summing to 6.8 min.", "r²SCAN+rVV10 single point, 11 runs (spin-polarised): from 11 s (12 atoms, 48 k-points, light settings) to 2.2 min (24 atoms, 32 k-points, light settings) on 16 vCPUs, summing to 11 min.", "r²SCAN+rVV10 relaxation, 3 runs (12 atoms, spin-polarised): from 95 s (105 k-points, 2 steps) to 5.4 min (36 k-points, 9 steps) on 16 vCPUs (Intel Xeon), summing to 9.7 min.", "r²SCAN+rVV10 single point with band energies, 3 runs (12 atoms, spin-polarised): from 59 s (36 k-points, bands at 11 k-points) to 3.8 min (105 k-points, bands at 72 k-points) on 16 vCPUs (Intel Xeon), summing to 7.9 min.", "r²SCAN+rVV10+SOC single point with band energies, 2 runs (12 atoms, 36 k-points): 9.8 min (bands at 11 k-points) and 39 min (with a search for the band edges over many further k-points) on 16 vCPUs (Intel Xeon).", "Together these used 21 vCPU-hours."]}}